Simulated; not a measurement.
{"formula": "Ti3IrPtIn3", "space_group": "P-6", "property": "a calculation that gave no result", "of": {"calculation": "magnetocrystalline anisotropy", "settings": {"functional": "r2SCAN", "self-consistent": false}}, "method": {"name": "magnetocrystalline anisotropy, for the crystal as relaxed in r²SCAN", "program": "dft"}, "caution": "The crystal's structure or ground state is in some doubt; see the notes after the results.", "structure": {"cell": {"a": 7.389, "c": 3.025}, "sites": [["Ti", "3j", 0.0744, 0.3245, 0], ["Ir", "1b", 0, 0, 0.5], ["Pt", "1d", "1/3", "2/3", 0.5], ["In", "3k", 0.4316, 0.3361, 0.5]], "relaxed_in": "r²SCAN", "starting_structure": "a calculated one from the Open Quantum Materials Database"}, "ground_state": {"method": "r²SCAN", "program": "dft", "energy_above_hull_meV_per_atom": 2, "magnetic_order": "ferrimagnetic", "kind_of_order_is_decided_in_this_method": false}, "notes_on_the_results": {"notes": ["The anisotropy is not settled, since the spins' response to spin–orbit coupling could not be solved.", "The remaining notes are on the crystal's structure and ground state.", "DFT often gives a metal weak moments that the real one lacks, so this one's may not be real.", "In its magnetic order, a distortion strains the crystal by up to 0.3% and shifts atoms by up to 0.03 Å, which is averaged out in the structure that is given."]}, "run_times": {"this_calculation": ["r²SCAN single point with force-theorem magnetic anisotropy, stopped by an error (8 atoms, 300 k-points, spin-polarised): 71 s on 16 vCPUs (AMD EPYC)."]}}